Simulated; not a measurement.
{"formula": "Tl2SnS3", "space_group": "C2/m", "property": "relaxed structure and ground state", "method": {"name": "r²SCAN+rVV10", "program": "dft", "spin_orbit_shift_from": {"band gap": "r²SCAN+rVV10+SOC", "formation energy": "r²SCAN+rVV10+SOC"}, "in_general": "The crystal is relaxed with density functional theory in a plane-wave PAW code, using r²SCAN+rVV10, with spin. That is r²SCAN, a meta-GGA functional, with the nonlocal rVV10 term for dispersion forces. DFT starts from a learned potential's guess (PET-MAD or PET-OMat) where that lies near the starting structure, and from the starting structure too where the guess goes far. A few collinear magnetic orders are tried wherever a moment survives, and the relaxation keeps the starting symmetry unless such an order lowers it. All this is at 0 K, for perfectly ordered crystals, without zero-point energy, spin–orbit coupling or a Hubbard U."}, "structure": {"cell": {"a": 22.97, "b": 3.851, "c": 7.376, "beta": 93.69}, "sites": [["Tl", "4i", 0.0076, 0, 0.2535], ["Tl", "4i", 0.1614, 0, 0.7854], ["Sn", "4i", 0.3496, 0, 0.7224], ["S", "4i", 0.2172, 0, 0.2815], ["S", "4i", 0.4099, 0, 0.4742], ["S", "4i", 0.4139, 0, 0.9874]], "relaxed_in": "r²SCAN+rVV10", "starting_structure": "a measured one from the Crystallography Open Database", "before_relaxation": {"space_group": "C2/m", "cell": {"a": 23.052, "b": 3.837, "c": 7.386, "beta": 94.04}, "sites": [["Tl", "4i", 0.0059, 0, 0.2525], ["Tl", "4i", 0.1636, 0, 0.7875], ["Sn", "4i", 0.3509, 0, 0.7188], ["S", "4i", 0.2141, 0, 0.288], ["S", "4i", 0.4106, 0, 0.472], ["S", "4i", 0.413, 0, 0.9884]]}}, "values": {"volume_Å3_per_atom": 27.13, "density_g_per_cm3": 6.36, "formation_energy_eV_per_atom": -0.501, "cohesive_energy_eV_per_atom": 3.4, "band_gap_eV": 1.07, "least_direct_gap_eV": 1.11, "formation_energy_with_spin_orbit_eV_per_atom": -0.449, "band_gap_with_spin_orbit_eV": 0.84, "magnetic_order": "none"}, "measured": ["Measured at an unlisted temperature: a = 23.052 Å, b = 3.837 Å, c = 7.386 Å and β = 94.04° (Monatshefte für Chemie 115, 1133, 1984; COD 1540278). The relaxed volume is 0.1% smaller. In the measured cell, the relaxed fractional coordinates put every atom within 0.09 Å of its measured place."], "notes_on_the_results": {"notes": ["Relaxed Tl₂SnS₃: space group C2/m, 12 atoms in the primitive cell, 27.13 Å³ per atom, 6.36 g/cm³", "Neighbours: Tl1 has 8 S at 3.24 to 3.45 Å and 2 Tl at 3.68 and 3.73 Å [TlS₈ cube]. Tl2 has 6 S (2 at 3.11, 2 at 3.14 and 2 at 3.45 Å) [1 more S at 3.80 Å]. Sn has 4 S (2 at 2.37 and 2 at 2.46 Å) [SnS₄ tetrahedron, angles 103 to 113°]. S1 has 2 Sn at 2.46 Å (103° apart) and 2 Tl at 3.45 Å. S2 has 1 Sn at 2.37 Å and 6 Tl (2 at 3.11, 2 at 3.29 and 2 at 3.45 Å). S3 has 1 Sn at 2.37 Å and 6 Tl (2 at 3.14, 2 at 3.24 and 2 at 3.41 Å). The shortest Tl–Sn distance is 3.80 Å and Sn–Sn 3.85 Å.", "Formation energy: −0.501 eV per atom, from hcp Tl (space group P6_3/mmc), grey Sn (space group Fd-3m) and orthorhombic S₈ (space group Fddd).", "Magnetism: no moments survive from a start with parallel spins.", "Band gap (r²SCAN+rVV10): 1.07 eV, indirect, from Γ to the zone-boundary point k = (0.5, 0.5, 0). The least direct gap is 1.11 eV, at Γ. Here k is in the reciprocal axes of the conventional cell.", "Band gap in r²SCAN+rVV10, with spin–orbit coupling: 0.84 eV, against 1.07 eV without it. With it the least direct gap is 1.08 eV.", "In r²SCAN+rVV10 the coupling raises the formation energy by 0.052 eV per atom, to −0.449."]}, "run_times": {"this_calculation": ["r²SCAN+rVV10 single point, 2 runs (12 atoms): 4 s (25 k-points) and 10 s (36 k-points, spin-polarised) on 4 vCPUs (AMD EPYC).", "r²SCAN+rVV10 relaxation, 2 runs (12 atoms): 9 s (36 k-points, 11 steps) and 14 s (120 k-points, 2 steps) on 16 vCPUs.", "r²SCAN+rVV10 single point with band energies (12 atoms, 36 k-points, bands at 75 k-points): 13 s on 16 vCPUs (AMD EPYC).", "r²SCAN+rVV10 single point with band energies, 2 runs (12 atoms, 36 k-points): 6 s (bands at 15 k-points) and 7 s (bands at 20 k-points) on 4 vCPUs (AMD EPYC).", "r²SCAN+rVV10+SOC single point with band energies, 2 runs (12 atoms, 25 k-points): 8 s (bands at 10 k-points) and 12 s (with a search for the band edges over many further k-points) on 16 vCPUs (Intel Xeon).", "Together these used 17 vCPU-minutes."]}}